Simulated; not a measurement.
{"formula": "Ca2CoPt3Si4", "space_group": "P-4m2", "property": "magnetic moments under pressure", "method": {"name": "r²SCAN, from cells of slightly less and more volume with the shape and atoms relaxed, at 0 K", "program": "dft", "known_error": "In our tests of r²SCAN on three strongly magnetic metals, the net moment's fall with pressure was within 12% of the measured one in two of them, but three times too small in YFe₂, and in 29 crystals whose d ln m/d ln V was 1 or more, another meta-GGA found no magnetic order in half, and typically differed by a factor of two in the rest."}, "notes": ["The values leave out spin–orbit coupling.", "The remaining notes are on the crystal's structure and ground state.", "r²SCAN puts the magnetic metals Cr, Fe and Co too low in energy beside many of their compounds, so one that has been made can seem unstable, most of all where that element is among its competing phases.", "r²SCAN can give a metal moments that are too large, or that the real one lacks, and can choose the wrong order."], "structure": {"cell": {"a": 4.115, "c": 9.954}, "sites": [["Ca", "2g", 0, 0.5, 0.2471], ["Co", "1a", 0, 0, 0], ["Pt", "1b", 0.5, 0.5, 0], ["Pt", "2g", 0, 0.5, 0.6298], ["Si", "1c", 0.5, 0.5, 0.5], ["Si", "1d", 0, 0, 0.5], ["Si", "2g", 0, 0.5, 0.8763]], "relaxed_in": "r²SCAN", "starting_structure": "a calculated one from the Alexandria database"}, "values": {"log_moment_slope_with_log_volume": 2.52, "hydrostatic_bulk_modulus_GPa": 130}, "ground_state": {"method": "r²SCAN", "program": "dft", "energy_above_hull_meV_per_atom": 22, "magnetic_order": "antiferromagnetic"}, "notes_on_the_results": {"notes": ["With 2% less and more volume (steps of 0.02 in ln V), and the shape and atoms relaxed, in the same magnetic order, the pressure changes by +2.73 and −2.47 GPa, which is a bulk modulus of 130 GPa. Each 1% of volume changes a by 0.40% and c by 0.20%.", "The integral of the spin density's size, which is 0.16 μB per atom, changes by −5.13% when squeezed and by +4.97% when stretched, so d ln m/d ln V is 2.52."]}, "run_times": {"this_property": ["r²SCAN relaxation in a fixed cell, 5 runs (20 atoms, 288 k-points, spin-polarised): from 40 s (1 step) to 83 s (4 steps) on 16 vCPUs (AMD EPYC), summing to 5.1 min."]}}